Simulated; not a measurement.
{"formula": "Sr2Pt4Sb3As", "space_group": "P-4m2", "property": "band gap", "method": {"name": "HSE06, without phonons or spin–orbit coupling, but for the values that name the coupling", "program": "dft", "known_error": "In our tests HSE06 closed several narrow gaps, of up to 0.3 eV, and an optical one of 0.75 eV. A zero can also be false where the real crystal has a lower symmetry."}, "values": {"band_gap_eV": 0.0, "band_gap_with_spin_orbit_eV": 0.0}, "structure": {"cell": {"a": 4.656, "c": 10.427}, "sites": [["Sr", "2g", 0, 0.5, 0.2499], ["Pt", "1a", 0, 0, 0], ["Pt", "1b", 0.5, 0.5, 0], ["Pt", "2g", 0, 0.5, 0.6172], ["Sb", "1c", 0.5, 0.5, 0.5], ["Sb", "2g", 0, 0.5, 0.8699], ["As", "1d", 0, 0, 0.5]], "relaxed_in": "r²SCAN", "starting_structure": "a calculated one from the Alexandria database"}, "ground_state": {"method": "r²SCAN", "program": "dft", "energy_above_hull_meV_per_atom": 26, "band_gap_eV": 0.0, "band_gap_with_spin_orbit_eV": 0.0, "magnetic_order": "none"}, "notes_on_the_results": {"notes": ["When HSE06 is made self-consistent with spin–orbit coupling, there is still no gap."]}, "run_times": {"this_property": ["HSE06 single point with band energies (10 atoms, 64 k-points, bands at 4 k-points): 36 s on 16 vCPUs (AMD EPYC).", "r²SCAN+SOC single point with band energies (10 atoms, 128 k-points, with a search for the band edges over many further k-points): 39 s on 16 vCPUs (AMD EPYC).", "HSE06+SOC single point with band energies (10 atoms, 64 k-points, bands at 2 k-points): 2.7 min on 32 vCPUs (AMD EPYC).", "Together these used 1.8 vCPU-hours."]}}